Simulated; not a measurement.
{"subject": "Segregation of Cu in place of Al to the Σ5 (310)[001] symmetric tilt boundary of RhAl (CsCl type)", "series": ["Guests in place of Al at the Σ5 (310)[001] symmetric tilt boundary of RhAl (CsCl type), in which the guest changes", "Cu in place of Al at the grain boundaries of RhAl (CsCl type), in which the boundary changes"], "method": "Plane-wave PAW r²SCAN, at a cutoff of 450 eV, with no spin–orbit coupling, zero-point energy or entropy. The periodic cell has 156 sites and one guest for every 0.84 nm² of the boundary, 8.9 Å from its images. Its size is fixed, and its second boundary, whose atoms are held, is 12.7 Å away. The learned potential PET-MAD proposed forms at the boundary from 33 starts. r²SCAN relaxed 4 of those forms, mostly the likeliest to be lowest. The perfect crystal, in a cell of 128 sites, was searched likewise. Throughout, the perfect crystal included, the guest replaces one Al atom. It may prefer another sort of site, which isn't compared here. A guest beside a vacancy wasn't tried, and a large one may lie lower there. Relaxations ran to 0.015 eV/Å, looser than the program's default, on 5 k-points with a Gaussian smearing of 0.25 eV. Each energy is a single point on 27 k-points, at a smearing of 0.15 eV, with a search for lower electronic states, extrapolated to no smearing. In those the program solves a few k-points and interpolates to the rest, which isn't its default, and the search's trials take a coarser mesh. The other cells' meshes are about as dense. The other methods are such single points on r²SCAN's lowest structures, scaled to their own volume of RhAl: PBEsol (360 eV, lengths × 0.9977) and RPBE (360 eV, lengths × 1.0142). Neighbours are an element's atoms up to 1.25 times as far as its nearest. A Bader charge is left out where the program warned that the basins are ill-defined. A segregation energy is a form's energy less that of the guest's lowest form in the perfect crystal, so a negative one means that the boundary binds it. Whether the guest would dissolve or precipitate isn't tested.", "known_errors": "In our tests on 6 cases in conducting compounds, twice the area moved the lowest segregation energy by 0.03 eV on average (3% of the mean size, and at most 0.05 eV), and the change in the work of separation by 0.02 eV on average (2% of the mean size, and at most 0.03 eV). Harder searches on other potentials found a form over 0.05 eV lower, in the bulk or at the boundary, in 1 of 20 random cases, and on the faces in 1 of 20. The wider cells were of NiAl, RuAl and TiN, the searches were in those, ZrN and TaN, and neither had a silicide or an antisite.", "lab_check": "Too few measurements could be compared to pass or fail our segregation energies in conducting compounds. Against the only one, a loosely measured free energy in NiAl, r²SCAN bound the guest too strongly, by 438% of the measured size.", "clean_boundary": {"method": "r²SCAN", "crystal": "CsCl type", "sigma": 5, "disorientation_deg": 36.87, "energy_J_m2": 1.503, "excess_volume_A": 0.47, "work_of_separation_J_m2": 3.5, "roomiest_hole_radius_A": 2.24, "roomiest_hole_radius_in_the_bulk_A": 1.67, "repeat_in_coincidence_cells": 1, "found_by": "A search of 1,000 trials on interatomic potentials, ranked by the learned PET-MAD, varied the grains' slide, the boundary's number of atoms and its repeat, at the crystal's composition. r²SCAN relaxed the lowest candidates, and this is the lowest of those that ended soundly, or the simplest that ties with it."}, "in_the_perfect_crystal": [{"form": "in place of Al", "r²SCAN": {"site_without_the_guest": {"neighbours": "8 Rh at a mean 2.58 Å and 6 Al at a mean 2.98 Å", "Voronoi_volume_A3": 13.2}, "guest_to_neighbours_A": {"Rh": [2.61, 2.61, 2.61, 2.61, 2.61, 2.61, 2.61, 2.61], "Al": [2.94, 2.94, 2.94, 2.94, 2.94, 2.94]}, "guest_Voronoi_volume_A3": 13.4, "largest_move_of_the_host_A": 0.04, "guest_Bader_charge_e": 0.13}}], "at_the_boundary": [{"form": "in place of Al, 1.3 Å from the plane", "such_places_per_nm2": 7.13, "r²SCAN": {"site_without_the_guest": {"neighbours": "6 Rh at a mean 2.55 Å and 6 Al at a mean 2.90 Å", "Voronoi_volume_A3": 14.2}, "guest_to_neighbours_A": {"Al": [2.37, 2.88, 2.88, 2.92, 2.92], "Rh": [2.59, 2.59, 2.59, 2.6, 2.67, 2.67]}, "guest_Voronoi_volume_A3": 14.3, "largest_move_of_the_host_A": 0.12, "segregation_energy_eV": -0.21}}, {"form": "in place of Al, on the plane (the roomiest site)", "such_places_per_nm2": 3.56, "r²SCAN": {"site_without_the_guest": {"neighbours": "8 Rh at a mean 2.71 Å and 6 Al at a mean 3.10 Å", "Voronoi_volume_A3": 15.7}, "guest_to_neighbours_A": {"Rh": [2.7, 2.7, 2.7, 2.7, 2.83, 2.83, 2.83, 2.84], "Al": [2.87, 2.87, 2.93, 2.93, 3.25, 3.25]}, "guest_Voronoi_volume_A3": 15.8, "largest_move_of_the_host_A": 0.07, "segregation_energy_eV": 0.3}}, {"form": "in place of Al, 1.9 Å from the plane", "such_places_per_nm2": 7.13, "r²SCAN": {"site_without_the_guest": {"neighbours": "8 Rh at a mean 2.64 Å and 5 Al at a mean 3.01 Å", "Voronoi_volume_A3": 14.4}, "guest_to_neighbours_A": {"Rh": [2.57, 2.57, 2.64, 2.64, 2.71, 2.71, 2.75, 2.75], "Al": [2.76, 2.93, 2.93, 3.06, 3.15]}, "guest_Voronoi_volume_A3": 14.6, "largest_move_of_the_host_A": 0.09, "segregation_energy_eV": 0.45}}, {"form": "in place of Al, 3.1 Å from the plane (the tightest site)", "such_places_per_nm2": 7.13, "r²SCAN": {"site_without_the_guest": {"neighbours": "8 Rh at a mean 2.57 Å and 6 Al at a mean 3.02 Å", "Voronoi_volume_A3": 13.2}, "guest_to_neighbours_A": {"Rh": [2.52, 2.52, 2.57, 2.57, 2.62, 2.62, 2.63, 2.63], "Al": [2.85, 2.9, 2.95, 2.95, 3.03, 3.22]}, "guest_Voronoi_volume_A3": 13.2, "largest_move_of_the_host_A": 0.05, "guest_Bader_charge_e": 0.15, "segregation_energy_eV": 0.65}}], "lowest_form": {"segregation_energy_eV": {"r²SCAN": -0.21, "PBEsol": -0.22, "RPBE": -0.19}, "agreement": "The methods agree on the sign. In r²SCAN, PBEsol and RPBE the boundary binds the guest. They span 0.03 eV, or 14% of the largest."}, "cohesion": {"method": "The cell is parted at a weak cut, though not the weakest, by 13 Å of vacuum, with a dipole correction, and relaxed. The change in the work of separation is the guest's energy on the faces less that in its lowest form at the boundary (Rice and Wang's measure), so a positive one strengthens it and a negative one embrittles it. This is ideal brittle parting, with no plasticity, and it matters only as far as the guest gathers there. r²SCAN relaxed 4 of the potential's forms on the faces.", "lab_check": "Too few measurements could be compared to pass or fail our changes to cohesion in conducting compounds. r²SCAN had the right sign for 0 of 2 guests that mechanical tests find to strengthen NiAl's boundaries, or for 2 of 2 with the guest left where the cut finds it. No other compound was checked.", "with_the_guest_in_its_lowest_form_on_or_just_under_either_face": {"form": "in place of Al, 2.4 Å beneath the outermost plane of a face that ends in Rh, though open to the vacuum", "r²SCAN": {"site_without_the_guest": {"neighbours": "6 Rh at a mean 2.59 Å and 5 Al at a mean 3.01 Å"}, "guest_to_neighbours_A": {"Rh": [2.59, 2.6, 2.6, 2.6, 2.76, 2.76], "Al": [2.81, 2.93, 2.93, 3.08, 3.1]}, "largest_move_of_the_host_A": 0.11, "guest_Bader_charge_e": 0.07, "change_in_work_function_eV": 0.01, "segregation_energy_eV": 0.31}, "change_in_work_of_separation_eV_per_guest": {"r²SCAN": 0.52, "PBEsol": 0.54, "RPBE": 0.39}, "at_this_coverage": {"r²SCAN": {"J_m2": 0.1, "percent_of_the_clean_work": 2.8}}, "agreement": "The methods agree on the sign. In r²SCAN, PBEsol and RPBE it raises the work of this parting, which may not be the easiest. They span 0.15 eV, or 28% of the largest."}, "with_the_guest_left_where_that_cut_finds_it": "the same form"}, "structure": {"about": "The lowest form at the boundary, relaxed in r²SCAN, in Å, from the guest outwards. The boundary is normal to z.", "cell": [[8.936, 0.0, 0.0], [0.0, 9.419, 0.0], [0.0, 0.0, 25.427]], "atoms": "Cu 0.00 0.00 0.00; Al 0.00 0.02 2.37; Rh -1.51 -1.91 -0.88; Rh 1.51 -1.91 -0.88; Rh -1.49 0.99 -1.88; Rh 1.49 0.99 -1.88; Rh -1.52 1.82 1.23; Rh 1.52 1.82 1.23; Al 0.00 -0.95 -2.72; Al 0.00 2.79 -0.72; Al -2.92 0.03 -0.11; Al 2.92 0.03 -0.11; Al 0.00 -2.79 1.16; Al -2.97 0.04 2.48; Al 2.98 0.04 2.48; Rh -1.49 -1.87 3.25; Rh 1.49 -1.87 3.25; Al -2.97 -0.97 -2.76; Al 2.97 -0.97 -2.76; Al -2.98 2.84 -0.76; Al 2.98 2.84 -0.76; Al 0.00 1.89 -3.75; Al 0.00 -3.78 -1.86; Al 0.00 2.86 3.13; Al -2.97 -2.82 1.18; Al 2.97 -2.82 1.18; Rh -1.47 0.98 4.23; Rh 1.48 0.98 4.23; Rh -1.48 -0.02 -4.66; Rh 1.49 -0.02 -4.66; Rh 1.48 -4.68 -0.09; Rh -1.49 -4.68 -0.09; Rh 4.47 -1.86 -0.87; Rh -1.49 3.75 -2.83; Rh 1.49 3.75 -2.83; Rh -4.47 0.98 -1.84; Rh -1.49 -2.84 -3.76; Rh -4.47 1.75 1.19; Rh 1.49 -2.84 -3.76; Al -2.97 1.88 -3.74; Al 2.97 1.88 -3.74; Al 2.97 -3.77 -1.85; Al -2.97 -3.77 -1.85; Al -2.98 2.86 3.13; Al 2.98 2.86 3.13; Al 0.00 -0.96 5.13; Rh -1.49 -4.64 2.47; Rh 1.49 -4.64 2.47; Al 0.00 -3.77 4.24; Rh -4.46 -1.87 3.26; Al 0.00 -1.90 -5.64; Al -2.97 -0.96 5.15; Al 2.98 -0.96 5.15; Rh -4.47 0.99 4.24; Al -2.97 -3.77 4.24; Al 2.98 -3.77 4.24; Al 0.00 1.89 6.13; Rh -4.47 -0.02 -4.65; Rh 4.47 -4.66 -0.09; Rh -4.47 3.74 -2.82; Rh -1.49 2.79 -5.66; Rh 1.49 2.79 -5.66; Rh -4.47 -2.84 -3.76; Rh -1.48 3.74 5.20; Rh 1.49 3.74 5.20; Al 0.00 4.68 -4.68; Al 0.00 0.88 -6.57; Al -2.98 -1.90 -5.64; Al 2.98 -1.90 -5.64; Rh -4.46 -4.64 2.47; Rh -1.49 -2.84 6.14; Rh 1.49 -2.84 6.14; Al -2.97 1.89 6.12; Al 2.98 1.89 6.12; Rh -1.48 -0.02 7.04; Rh 1.49 -0.02 7.04; Al -2.98 4.68 -4.67; Al 2.98 4.68 -4.67; Al -2.98 0.88 -6.56; Al 2.98 0.88 -6.56; Rh -1.49 -0.97 -7.50; Rh 1.49 -0.97 -7.50; Rh -4.47 2.79 -5.65; Rh -1.49 -3.81 -6.56; Rh 1.49 -3.81 -6.56; Rh -4.46 3.74 5.20; Rh -4.47 -2.84 6.14; Al 0.00 -1.90 8.02; Rh -4.46 -0.02 7.04; Al 0.00 3.74 -7.55; Al 0.00 4.68 7.06; Rh -1.49 2.79 8.04; Rh 1.49 2.79 8.04; Al -2.98 -1.90 8.02; Al 2.98 -1.90 8.02; Rh -1.49 1.78 -8.46; Rh 1.49 1.78 -8.46; Rh -4.47 -0.97 -7.50; Rh -4.47 -3.81 -6.56; Al -2.98 3.73 -7.55; Al 2.98 3.73 -7.55; Al 0.00 -2.88 -8.46; Al -2.98 4.68 7.06; Al 2.98 4.68 7.06; Al 0.00 0.88 8.95; Al -2.98 -2.88 -8.46; Al 2.98 -2.88 -8.46; Al -2.98 0.88 8.95; Al 2.98 0.88 8.95; Al 0.00 -0.09 -9.58; Rh -4.47 2.79 8.04; Rh -4.47 1.78 -8.46; Rh -1.49 -3.81 8.94; Rh 1.49 -3.81 8.94; Rh -1.49 -0.97 9.88; Al -2.98 -0.09 -9.58; Rh 1.49 -0.97 9.88; Al 2.98 -0.09 -9.58; Rh -1.49 -2.00 -10.23; Rh 1.49 -2.00 -10.23; Al 0.00 2.75 -10.22; Al 0.00 3.74 9.93; Rh -1.49 4.64 -9.44; Rh 1.49 4.64 -9.44; Rh -4.47 -3.81 8.94; Rh -4.47 -0.97 9.88; Al -2.98 2.75 -10.22; Al 2.98 2.75 -10.22; Al -2.98 3.73 9.93; Al 2.98 3.73 9.93; Rh -1.49 1.78 10.84; Rh 1.49 1.78 10.84; Al 0.00 -2.87 10.84; Rh -4.46 -2.00 -10.23; Rh -4.46 4.64 -9.44; Al -2.98 -2.87 10.84; Al 2.98 -2.87 10.84; Rh -1.49 1.03 -11.52; Rh 1.49 1.03 -11.52; Rh -4.47 1.78 10.84; Al 0.00 -0.09 11.97; Al 0.00 -3.82 -11.52; Al -2.98 -0.09 11.97; Al 2.98 -0.09 11.97; Rh -4.46 1.03 -11.52; Al -2.98 -3.82 -11.52; Al 2.98 -3.82 -11.52; Rh -1.49 4.64 11.82; Rh 1.49 4.64 11.82; Rh -1.49 -2.00 12.61; Rh 1.49 -2.00 12.61; Al 0.00 2.75 12.60; Al -2.98 2.75 12.60; Al 2.98 2.75 12.60; Rh -4.47 4.64 11.82; Rh -4.46 -2.00 12.61"}, "run_times": ["relaxations with the learned potential PET-MAD, which propose the guest's sites, 3 runs (128 to 156 atoms): 47 to 61 s each on 16 vCPUs (Intel Xeon).", "r²SCAN relaxation, 8 runs (128 to 156 atoms): 104 to 512 s each on 8 vCPUs (AMD EPYC, AMD EPYC 9755, Intel Xeon).", "r²SCAN single point, with a search for lower electronic states, in the DFT code (128 atoms): 32 s on one H100.", "r²SCAN single point, with a search for lower electronic states, in the DFT code, 6 runs (128 to 156 atoms): 186 to 1,532 s each on 16 vCPUs (AMD EPYC, Intel Xeon).", "PBEsol stresses of the perfect crystal, for its lattice, in the DFT code (2 atoms): 10 s on 16 vCPUs (AMD EPYC).", "PBEsol single point, with a search for lower electronic states, in the DFT code, 2 runs (128 to 156 atoms): 61 to 280 s each on 16 vCPUs (AMD EPYC).", "PBEsol single point, with a search for lower electronic states, in the DFT code, 2 runs (128 to 156 atoms): 21 to 32 s each on one H100.", "RPBE stresses of the perfect crystal, for its lattice, in the DFT code (2 atoms): 8 s on 16 vCPUs (AMD EPYC).", "RPBE single point, with a search for lower electronic states, in the DFT code, 2 runs (128 to 156 atoms): 70 to 296 s each on 16 vCPUs (AMD EPYC).", "RPBE single point, with a search for lower electronic states, in the DFT code, 3 runs (128 to 156 atoms): 17 to 36 s each on one H200.", "PBEsol single point, with a search for lower electronic states, in the DFT code, 2 runs (156 atoms): 23 to 37 s each on one H200.", "r²SCAN relaxation (156 atoms): 18 s on one H200.", "r²SCAN relaxation, 5 runs (156 atoms): 246 to 312 s each on 16 vCPUs (AMD EPYC, Intel Xeon).", "r²SCAN single point, with a search for lower electronic states, in the DFT code (156 atoms): 58 s on one H200.", "r²SCAN single point, with a search for lower electronic states, in the DFT code, in which at least one calculation stopped for want of memory, 2 runs: 146 to 234 s each on 16 vCPUs (Intel Xeon).", "r²SCAN single point, with a search for lower electronic states, in the DFT code, 2 runs (156 atoms): 594 to 892 s each on 32 vCPUs (Intel Xeon).", "RPBE single point, with a search for lower electronic states, in the DFT code (156 atoms): 37 s on one H100."]}